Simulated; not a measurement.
{"formula": "Y5Co2Sn", "space_group": "I4/mcm", "property": "Mössbauer parameters", "of": {"nucleus": "119Sn"}, "method": {"name": "r²SCAN", "program": "dft", "known_error": "In our tests its isomer shifts missed 27 measured ones by 0.12 mm/s on average, and its splittings were typically a quarter off, and too large for tin(II)."}, "notes": ["The parameters are for atoms at rest. Velocities are for the γ ray of 23.87 keV. The splitting has the sign of eQVzz, for the excited level's tabulated quadrupole moment Q of −132 mb (Stone, IAEA, INDC(NDS)-0833, 2021).", "The hyperfine field rests on the calculated magnetic order, leaves out its orbital and dipolar parts, and isn't given as a value. At Sb in Pd₂MnSb it was 15% too large (Phys. Rev. C 13, OSTI 7362589).", "The isomer shift is against CaSnO₃ or SnO₂, from the density at the nucleus by a straight line that is fitted to the measured shifts of 27 sites. How well it ranks similar crystals hasn't been tested.", "Spin–orbit coupling is left out, which can move the gradients at and beside Sn. In our tests it moved some heavy elements' by next to nothing, and Bi's in Bi₂Se₃ by over half.", "The gradients are those of the magnetic state, whose order, uneven filling of the orbitals or slight distortion can give a site a gradient or an asymmetry that the structure's symmetry forbids.", "The remaining notes are on the crystal's structure and ground state.", "r²SCAN puts the magnetic metals Cr, Fe and Co too low in energy beside many of their compounds, so one that has been made can seem unstable, most of all where that element is among its competing phases.", "r²SCAN can give a metal moments that are too large, or that the real one lacks, and can choose the wrong order."], "caution": "The crystal's structure or ground state is in some doubt; see the notes after the results.", "structure": {"cell": {"a": 7.588, "c": 14.067}, "sites": [["Y", "4c", 0, 0, 0], ["Y", "16l", 0.1676, 0.6676, 0.1355], ["Co", "8h", 0.3944, 0.8944, 0], ["Sn", "4a", 0, 0, 0.25]], "relaxed_in": "r²SCAN", "starting_structure": "a calculated one from the Alexandria database"}, "values": {"sites": {"Sn": {"isomer_shift_mm_per_s": 1.73, "quadrupole_splitting_mm_per_s": -0.2, "Vzz_1e21_V_per_m2": 2.38, "asymmetry": 0.45, "Vzz_axis": "along c (towards a neighbouring Y)", "contact_hyperfine_field_T": null}}}, "ground_state": {"method": "r²SCAN", "program": "dft", "energy_above_hull_meV_per_atom": 41, "magnetic_order": "antiferromagnetic"}, "notes_on_the_results": {"notes": ["At Sn the calculation gives a contact hyperfine field of zero.", "By Löwdin's projections, Sn's valence shell holds 1.37 s and 3.47 p electrons, of which the p orbital along the axis of Vzz holds 1.13 electrons, and the two across it 1.17 each on average. These counts move charge from anions to cations, so they compare only between sites with like neighbours, and to about 0.03 electron. In our tests an imbalance of under 0.2 electron followed the gradient poorly. In a few test crystals an s electron was worth about +3.6 mm/s of shift, and a p electron −0.4.", "The remaining notes are on the crystal's structure and ground state.", "In its magnetic order, a distortion strains the crystal by up to 0.5%, which is averaged out in the structure that is given."]}, "run_times": {"this_property": ["r²SCAN single point with electric field gradients, 2 runs (32 atoms, spin-polarised): 3.5 min (128 k-points) and 4.6 min (60 k-points) on 16 vCPUs (Intel Xeon).", "r²SCAN single point (32 atoms, 128 k-points, spin-polarised): 3.8 min on 16 vCPUs (Intel Xeon).", "Together these used 3.2 vCPU-hours."]}}